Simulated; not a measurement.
{"formula": "Rb5KH6", "space_group": "C2/m", "property": "refractive index and optical absorption", "method": {"name": "r²SCAN+rVV10 by independent particles, moved to HSE06's gap, without excitons, local fields, phonons or spin–orbit coupling", "program": "dft", "known_error": "In our tests on 54 crystals with direct gaps over 1.2 eV, it missed the refractive index measured below the gap by 3% on average, while Abbe numbers were about a quarter too high, and absorption near the edge was often only half the measured."}, "notes": ["The onsets share the error of HSE06's gap. In our tests on 150 semiconductors to which it gave 1 to 4 eV, HSE06 missed the measured gap by 0.3 eV on average, and was up to about 1 eV too narrow in ionic ones.", "The remaining notes are on the crystal's structure and ground state.", "The gap in r²SCAN+rVV10 is typically 20 to 30% too narrow, by our tests."], "structure": {"cell": {"a": 7.22, "b": 12.505, "c": 7.216, "beta": 109.48}, "sites": [["Rb", "2a", 0, 0, 0], ["Rb", "4g", 0, 0.3335, 0], ["Rb", "4h", 0, 0.1668, 0.5], ["K", "2d", 0, 0.5, 0.5], ["H", "4i", 0.2571, 0, 0.7442], ["H", "8j", 0.2444, 0.3377, 0.7461]], "relaxed_in": "r²SCAN+rVV10", "starting_structure": "a calculated one from the Alexandria database"}, "values": {"refractive_index_at_long_wavelengths": 1.61, "electronic_permittivity": 2.6, "refractive_index_at_589_nm": 1.66, "birefringence_at_long_wavelengths": 0.0, "birefringence_at_589_nm": 0.0, "abbe_number": 17, "onset_of_direct_absorption_at_1_per_μm_eV": 3.97, "onset_above_band_gap_eV": 0.0, "onset_of_direct_absorption_at_10_per_μm_eV": 4.15, "direct_absorption_at_589_nm_per_μm": 0, "efficiency_of_an_ideal_solar_cell_0.5_μm_thick_by_direct_absorption_percent": 0.0}, "ground_state": {"method": "r²SCAN+rVV10", "program": "dft", "energy_above_hull_meV_per_atom": 3, "magnetic_order": "none"}, "notes_on_the_results": {"notes": ["Every transition is moved up by 0.67 eV, which makes the least direct gap 3.97 eV, as in HSE06. That is also its band gap.", "The transition across r²SCAN+rVV10's least direct gap, at Γ, is allowed: its Kane energy 2|p|²/m is 2.23 eV, as a mean over polarisations.", "Up to 11 eV, the mean ε₂, smoothed by 0.1 eV, has peaks of 2.7 at 5.4 eV, 3.1 at 6.8 eV, 3.3 at 8.5 eV and 1.2 at 10.1 eV."]}, "run_times": {"this_property": ["HSE06 single point with band energies (12 atoms, 3×3×3 k-mesh, bands at 5 k-points): 18 s on 16 vCPUs (Intel Xeon).", "r²SCAN+rVV10 single point with independent-particle optics (12 atoms, 4×4×4 k-mesh, 86 bands, k·p interpolation between the k-points): 26 s on 4 vCPUs (AMD EPYC).", "r²SCAN+rVV10 single point with independent-particle optics (12 atoms, 4×4×4 k-mesh, 1 k-point for the optics, 25 empty bands): 34 s on 4 vCPUs (Intel Xeon).", "Together these used 8.8 vCPU-minutes."]}}